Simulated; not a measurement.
{"material": "amorphous Si₇₀Y₃₀ oxynitride with 31% N", "nominal_atomic_percent": {"N": 19.08, "O": 42.48, "Si": 26.91, "Y": 11.53}, "how_its_cells_were_made": "The learned potential PET-MAD-S 1.6 cooled 6 melts of about 102 atoms (starting temperature 3800 to 4200 K) at 84 to 93 K/ps, with its pressure corrected to DFT's, to 45% of their starting temperature, and then to 300 K in a few ps. VASP, in r²SCAN+rVV10 without spin, then relaxed each glass's atoms and volume at 0 K. Springs kept the hot anions from pairing. So fast a quench leaves more disorder than a real glass has, and the composition may really crystallise or unmix.", "cell": "Number 5 of 6. One cell's values scatter about the glass's.", "atoms_in_the_cell": {"N": 19, "O": 42, "Si": 27, "Y": 11}, "structure": {"method": "A learned potential's quench, last relaxed in r²SCAN+rVV10 by our DFT code.", "cubic_cell_side_angstrom": 10.898, "positions_angstrom": {"N": [[0.3, 7.66, 3.24], [3.91, 1.24, 4.96], [1.35, 9.13, 4.94], [8.96, 6.13, 2.76], [2.23, 5.13, 7.44], [9.55, 8.23, 5.69], [9.97, 10.14, 3.6], [4.66, 3.85, 3.7], [5.27, 0.75, 7.31], [8.11, 3.77, 3.38], [2.82, 5.8, 0.95], [8.16, 6.89, 7.81], [9.18, 8.21, 1.42], [4.1, 8.24, 0.52], [9.89, 0.87, 6.01], [6.32, 2.1, 2.34], [2.66, 10.25, 1.8], [6.01, 10.0, 5.35], [9.24, 4.54, 9.32]], "O": [[4.32, 4.87, 9.29], [4.51, 6.51, 7.13], [3.15, 7.81, 3.1], [2.04, 6.44, 5.01], [10.77, 1.85, 3.48], [0.08, 5.84, 1.03], [7.46, 6.2, 10.31], [0.05, 10.32, 1.18], [3.56, 9.68, 6.33], [8.48, 10.86, 1.35], [1.82, 7.81, 7.18], [1.79, 2.95, 4.66], [8.52, 5.66, 5.47], [6.44, 2.35, 5.14], [3.67, 2.37, 1.63], [6.6, 6.59, 1.78], [5.44, 4.15, 0.94], [6.96, 4.26, 8.49], [1.44, 3.89, 10.62], [6.4, 9.67, 10.82], [5.07, 9.46, 2.87], [10.53, 4.52, 4.33], [1.19, 3.81, 2.3], [3.12, 1.77, 8.67], [2.89, 6.96, 9.38], [10.32, 9.08, 9.2], [4.34, 3.7, 6.21], [4.19, 10.18, 9.34], [7.45, 9.69, 7.96], [5.57, 7.85, 9.25], [7.84, 2.66, 10.56], [5.55, 7.47, 4.82], [10.73, 6.06, 6.9], [8.23, 1.08, 4.04], [1.41, 8.2, 0.42], [1.27, 10.31, 7.49], [7.42, 8.55, 3.4], [10.46, 0.77, 8.78], [5.23, 1.58, 10.0], [0.32, 2.87, 7.48], [8.56, 2.16, 7.92], [1.56, 10.49, 10.06]], "Si": [[10.52, 8.81, 4.51], [9.23, 6.81, 6.45], [3.55, 5.88, 8.29], [1.79, 7.77, 3.97], [1.47, 9.84, 0.65], [7.29, 2.36, 3.7], [10.29, 6.96, 2.02], [5.04, 9.09, 10.17], [1.44, 4.86, 1.05], [5.99, 8.88, 4.1], [4.64, 10.88, 5.94], [0.42, 10.29, 8.91], [8.98, 5.0, 4.07], [1.99, 9.28, 6.51], [9.58, 9.9, 1.92], [0.55, 3.35, 3.73], [9.8, 0.78, 4.35], [4.85, 2.74, 5.0], [8.14, 3.25, 9.08], [7.86, 7.42, 2.34], [4.48, 0.81, 8.76], [2.67, 7.24, 0.09], [5.01, 3.17, 2.21], [1.42, 6.36, 6.59], [10.13, 1.65, 7.45], [7.94, 5.58, 8.86], [3.75, 8.99, 2.07]], "Y": [[0.4, 4.57, 8.82], [7.48, 0.41, 6.54], [7.74, 4.39, 1.23], [3.66, 3.13, 10.4], [6.81, 0.88, 0.53], [5.3, 6.2, 0.04], [8.27, 8.6, 9.61], [2.48, 2.68, 6.74], [4.29, 5.68, 5.03], [6.13, 8.13, 7.07], [2.55, 1.22, 3.13]]}}, "density": {"method": "The volume that VASP's r²SCAN+rVV10 gave after the learned potential's quench.", "known_error": "It was 4% from the measured density (root mean square) in 45 oxide glasses and dense films.", "g_per_cm3": 3.43}, "thermal_conductivity": {"method": "Calculated by the harmonic theory of Allen and Feldman, in r²SCAN+rVV10 without spin, by our plane-wave PAW DFT code. That relaxed the cell's atoms again at its volume, to 0.003 eV/Å, and found its force constants by perturbation theory, at 500 eV and Γ. They were interpolated to 4×4×4 wavevectors, with the long-ranged forces of the Born charges. A mode's diffusivity sums its couplings to the others by the heat flux, and we gave that sum's delta function a Gaussian's standard deviation of 1.5 meV, which is four spacings of the lower half of the modes. The modes have Bose–Einstein statistics, and the structure is frozen at every temperature. Anharmonicity, the long free paths of sound waves, any electrons' heat and a film's interfaces are left out.", "known_error": "It usually reads low, and it failed its check on films. For about 55 bulk oxide glasses at room temperature, it gave a median 0.8 of the measured value, and 0.65 to 1.1 for eight in ten. About a quarter of those were measured as diffusivities, which we multiplied by our own heat capacities. For 19 oxide and nitride films the median was 0.8 too, but that range was 0.5 to 1.6, and it predicted the changes between one laboratory's films no better than assuming none. In–Zn and In–Ga–Zn oxides read 0.45 to 0.75, and no oxide of Hf or Zr could be checked. Other temperatures are nearly unchecked, and the cold values can be much lower still, as Si₃N₄'s was at 100 K.", "at_300_k_w_per_m_k": 0.812, "along_x_y_and_z_at_300_k_w_per_m_k": [0.789, 0.778, 0.868], "by_temperature_w_per_m_k": {"100 K": 0.396, "150 K": 0.554, "200 K": 0.667, "250 K": 0.749, "300 K": 0.812, "400 K": 0.897, "500 K": 0.949, "600 K": 0.983}}, "dielectric_response": {"method": "Perturbation theory in r²SCAN+rVV10 by our DFT code, on a shifted 2×2×2 mesh, with the ions' part from the harmonic modes at Γ. One soft mode can dominate that part in a cell.", "known_error": "These weren't themselves checked against measurements. In 356 oxide cells both constants were a median 2% above those of a method in VASP, whose static constant erred by about 25% against measured oxides. That one was 1.6 to 1.8 times too high for five of nine films with much La or Zr, and only 0.4 to 0.6 of the four highest measured constants, those of Nb₂O₅, SrTa₂O₆, LaLuO₃ and a bismuth borate.", "electronic_dielectric_constant": 3.24, "static_dielectric_constant": 9.64, "mean_born_charges_e": {"N": -2.29, "O": -1.98, "Si": 3.19, "Y": 3.67}}, "run_times": ["r²SCAN+rVV10 relaxation, perturbation theory with a field and Allen–Feldman sums in our DFT code (99 atoms): 405 s on 16 vCPUs (AMD EPYC)."]}